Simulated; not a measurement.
{"formula": "EuSe", "space_group": "Fm-3m", "property": "the optical frequencies, with the atoms that move in each", "method": {"name": "lattice dynamics at Γ, starting from the crystal as relaxed in PBEsol", "program": "our DFT code", "run_in": "PBEsol", "as_run": ["Our DFT code calculated the vibrations at Γ by perturbation theory in PBEsol, for the relaxed crystal, in its magnetic order."], "in_general": "The harmonic frequencies at the zone centre of the primitive cell are calculated in the ground state's own method and magnetic order, for a metal or an insulator. They leave out the longitudinal shift, anharmonicity and the rest of the zone, so they can't show that a crystal is stable. Against 15 or more crystals' measurements, r²SCAN's and HSE06's highest frequency was typically 2 or 3% off, more if soft. Our DFT code gives the force constants, or VASP the forces on displaced atoms, from which our own scripts take them. The scripts impose the crystal's symmetry and the acoustic sum rule, and find the modes.", "caveats": ["The ground state's runs didn't search the filling of the open d or f shell, so a state of lower energy, perhaps with a gap, may have been missed."]}, "notes": ["Our DFT code calculated the vibrations at Γ by perturbation theory in PBEsol, for the relaxed crystal, in its magnetic order."], "values": {"lowest_optical_vibration_at_Γ_in_cm⁻¹": 150, "highest_vibration_at_Γ_without_the_longitudinal_shift_in_cm⁻¹": 150}, "structure": {"cell": {"a": 5.974}, "sites": [["Eu", "4a", 0, 0, 0], ["Se", "4b", 0.5, 0.5, 0.5]], "relaxed_in": "PBEsol", "starting_structure": "a measured one from the Crystallography Open Database"}, "notes_on_the_results": {"notes": ["Optical vibrations at Γ in cm⁻¹: 150 (×3). Its kinetic energy is 66% Se and 34% Eu.", "Each element's frequency in cm⁻¹, if one of its atoms moved in every primitive cell, all in step, with the other atoms held, as a root mean square over sites and directions: Eu 88 and Se 122. The root mean square of all the frequencies at Γ, with the three acoustic ones as zero, is 106 cm⁻¹."]}, "run_times": {"this_calculation": ["Our DFT code, PBEsol DFPT Γ-point phonons with their ground state (2 atoms, 16×16×16 k-mesh, spin-polarised): 24 s on 16 vCPUs (Intel Xeon)."]}}